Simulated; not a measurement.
{"formula": "Hf2NbAl", "space_group": "P4/mmm", "property": "orbital make-up of the electronic states", "method": {"name": "r²SCAN, with Löwdin's projections of the states", "program": "our DFT code", "known_error": "In our tests on 61 crystals, our DFT code and VASP agreed within 0.05 eV on a centre and 1 point on a share nine times in ten, but another choice of orbitals often changes a share by 10 to 60% of itself, and typically moves a centre by 0.1 eV, or by 0.3 for an early metal's d and 0.7 for a metal's p."}, "notes": ["Our DFT code projects the states on free atoms' orbitals, made orthogonal by Löwdin's method, and our own script averages over energy, so counts and shares are approximate.", "A shell's centre is the mean energy of the middle 80% of its filled states, over all its element's atoms, and its marks are the means around their 10% and 90% points. Its count includes its share of the bonds, so a formally empty shell has one too.", "Energies are from the Fermi level, and states are counted down to −17 eV. A shell may have gaps between its marks, so its centre is a mean and needn't be a level. Weight in a distant band can pull a mark far out, and the centre too.", "Densities of states are of both spins, and are converged to about 5%, except beside narrow peaks and in dips. Those at the Fermi level are averaged over about 0.1 eV, so beside a steep edge they take in its tail.", "The rest of the states lies in shells that aren't named, such as most elements' outer s, or in no orbital, as between the atoms. Most metals' empty p shells aren't projected on, so their neighbours' counts and shares take in part of that weight.", "These states are calculated without spin–orbit coupling, which would split Hf 5d.", "The remaining notes are on the crystal's structure and ground state.", "r²SCAN can give a metal moments that are too large, or that the real one lacks, and can choose the wrong order."], "caution": "The crystal's structure or ground state is in some doubt; see the notes after the results.", "structure": {"cell": {"a": 4.435, "c": 3.93}, "sites": [["Hf", "2e", 0, 0.5, 0.5], ["Nb", "1a", 0, 0, 0], ["Al", "1c", 0.5, 0.5, 0]], "relaxed_in": "r²SCAN", "starting_structure": "a calculated one from the Alexandria database"}, "values": {"filled_shells": {"Hf 5d": {"electrons_per_atom": 3.0, "centre_eV": -1.8, "lower_mark_eV": -4.2, "upper_mark_eV": -0.4}, "Nb 4d": {"electrons_per_atom": 4.4, "centre_eV": -1.54, "lower_mark_eV": -3.6, "upper_mark_eV": -0.3}, "Al 3p": {"electrons_per_atom": 2.4, "centre_eV": -2.53, "lower_mark_eV": -4.8, "upper_mark_eV": -0.8}}, "states_at_the_fermi_level_per_eV_per_atom": 0.68, "mean_states_per_eV_per_atom_in_ranges_from_the_fermi_level": {"−1.5 to 0 eV": 1.01, "−0.3 to 0 eV": 0.97, "0 to 0.3 eV": 0.82, "0 to 1.5 eV": 0.66}, "shares_at_the_fermi_level_percent": {"Hf 5d": 49, "Nb 4d": 30, "Al 3p": 11, "the rest": 10}, "states_at_the_fermi_level_per_eV_per_atom_of_its_element": {"Hf 5d": 0.66, "Nb 4d": 0.82, "Al 3p": 0.31}}, "ground_state": {"method": "r²SCAN", "program": "our DFT code", "energy_above_hull_meV_per_atom": 46, "magnetic_order": "antiferromagnetic"}, "notes_on_the_results": {"notes": ["Within 1.5 eV of the Fermi level the density of states, per eV and atom and averaged over about 0.1 eV, is highest (1.27) at −1.40 eV. It stays above half of that from −2.43 to +0.47 eV, which reaches beyond those 1.5 eV. Within 1.5 eV of the Fermi level it is lowest (0.36) at +1.40 eV.", "The remaining notes are on the crystal's structure and ground state.", "Another structure of this formula, one built by analogy with a form of Ti₂NbAl, in space group Cmcm, lies 21 meV per atom below the crystal.", "In its magnetic order, a distortion strains the crystal by up to 0.5%, which is averaged out in the structure that is given."]}, "run_times": {"this_property": ["Our DFT code, r²SCAN single point with density of states (8 atoms, 288 k-points, 1,815-point k-mesh for the density of states, spin-polarised): 1.7 min on 16 vCPUs (Intel Xeon)."]}}